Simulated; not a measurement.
{"title": "On bare amorphous Al₂O₃, one Al atom takes 1 acnac", "sort": "removal by an acid", "process": "A model of a step in thermal atomic layer etching. Materials and reagents are varied systematically, so this pair needn't be a known or workable etch.", "surface": "bare amorphous Al₂O₃. The reacting atom is one of the top Al atoms, chosen for its low coordination. It starts with 3 O as neighbours.", "notation": "Each energy is that of its equation's right side less the left, so it's negative where energy is released. What isn't in square brackets is a gas. acnac is 4-iminopent-2-en-2-olate.", "series": [{"series": "On oxides, a metal atom takes 1 acnac", "what_changes": "the surface", "here": "bare amorphous Al₂O₃"}, {"series": "On bare amorphous Al₂O₃, one Al atom takes 1 of an anionic ligand", "what_changes": "the ligand", "here": "acnac"}, {"series": "On bare amorphous Al₂O₃, one Al atom takes one acnac after another", "what_changes": "their number", "here": 1}], "method": {"slab": "The slab was cut from a glass that the learned potential PET-MAD-S 1.6 quenched from the melt, and that r²SCAN+rVV10 relaxed to zero stress. Its lower part is held, and carries three split water molecules. That potential placed the water, and annealed the slab, and r²SCAN+rVV10 then chose among several forms. For this record DFT relaxed all but the 52 held atoms of the slab's 99 (Al₃₆H₆O₅₇), in a periodic cell of 10.36 by 10.70 Å at 90° (1.11 nm²) that is 30 Å high.", "dft": "Plane-wave PAW DFT in our DFT code, with a cutoff of 570 eV (around which the plane waves fade out), the Γ point alone, Gaussian smearing of 0.02 eV and a dipole correction. Each gas is one molecule in a box, at the same cutoff. Structures were converged on r²SCAN+rVV10's own forces, to 0.03 eV/Å unless a doubt says otherwise, by our optimiser, in which a learned potential only chooses the next point. Each energy is then a single point with a search for lower electronic states, magnetic ones included. The values in HSE06-D3(BJ), rev-vdW-DF2, RPBE and ωB97M-V are such single points on r²SCAN+rVV10's structures, and not those methods' own minima or saddles. RPBE has no dispersion term, so can put a state that dispersion binds, as it does a large adsorbed molecule, far too high.", "search": "Each changed surface was searched with the potential PET-MAD-S 1.6, learned from r²SCAN without spin, with D3(BJ) added, in 432 relaxations from random starts, short hot dynamics, ligands placed anew, hops of anions and hops of protons. Only forms in which every ligand is whole and bonded to the reacting atom, and no other metal atom has moved by over 1.6 Å, were counted. Those counts include a deeper search, from new starts and with more moves of anions, for the surface with 1 acnac on its Al atom and 1 H on its O atoms. More starts were then made from these states' forms and their relatives' (with other ligands, or more or fewer, on this slab or a like one), and most were first relaxed and ranked with a second learned potential. Such a start led DFT to the given form of [the surface with 1 acnac on its Al atom and 1 H on its O atoms]. This record's counts and times leave out that ranking, and the starts that weren't kept. Molecules' shapes and spins were searched with the learned potential OrbMol-v2. DFT relaxed the lowest one or few of each, and its own lowest is given. A lower form may exist."}, "known_errors": ["This sort missed our check against whether acetylacetone etches oxide powders continuously, a little or not at all, which tests only an order. Over 9 cases, the energy of an atom's whole removal from one flat face in r²SCAN+rVV10 put 7 of 20 like pairs (35%) in the measured order, where the mark was 75% and chance gives 50%. So these energies alone don't tell which oxides an acid etches. No other acid was tested. Split afterwards, 4 of 6 pairs of one valence were right, but only 3 of the other 14. The likely reason is that these energies lack the entropy of the gas that is used up, and so favour a metal that takes more ligands.", "A search with twice the effort and another seed led DFT to a form of one of the changed surfaces over 0.1 eV lower in 11 of 46 repeated cases (by up to 1.33 eV). Those repeats were made without any deeper search. On halides, slabs with 1.5 to 2.1 times the atoms changed 12 cases' energies by 0.076 eV on average (2.1% of their mean size), and by at most 0.22. VASP, on the same structures and where it found the same total moments, changed 26 cases' energies by 0.035 eV on average (1.3% of their mean size), and by at most 0.18. A finer k-mesh changed 24 cases' energies by 0.007 eV on average (0.2% of their mean size), and by at most 0.08.", "With two or more ligands on the atom, one search alone can miss a far lower form. ", "Molecules and crystals passed our check of the changes between like cases, against measured or tabulated enthalpies, which include the vibrations that these energies lack. r²SCAN+rVV10's mean errors, with their shares of the enthalpies' mean size, were 0.17 eV (5%) for 19 sublimations of halides, 0.10 eV (9%) for 13 gaseous dimers and adducts, 0.31 eV (33%) for 9 gas reactions that each exchange two to four F for Cl (half of it from InF₃ alone) and 0.33 eV (35%) for 4 reactions that form gaseous acetylacetonates. In the first two groups its values mostly lie above the enthalpies. On r²SCAN+rVV10's structures the four shares were 4, 8, 50 and 52% in HSE06-D3(BJ); 11, 10, 39 and 46% in rev-vdW-DF2; 43, 42, 41 and 53% in RPBE; 4, 5, 35 and 24% in ωB97M-V.", "Energies are electronic ones, extrapolated to no smearing, with no zero-point, thermal or entropy terms and no spin–orbit coupling. They hold for this slab and coverage, and the slab's size wasn't varied for this case.", "These are differences between minima. No barrier was calculated, nor any decomposition of the ligands, and each gas is the one written molecule, though some would condense or form larger ones."], "doubts": ["This is one patch of 1.1 nm² of one glass, whose sites differ from each other and from other patches'."], "values": [{"quantity": "energy to take up the last ligand from its acid", "definition": "[the starting surface] + Hacnac → [the surface with 1 acnac on its Al atom and 1 H on its O atoms]", "eV": {"r²SCAN+rVV10": -3.19, "HSE06-D3(BJ)": -3.13, "rev-vdW-DF2": -3.01, "RPBE": -2.1, "ωB97M-V": -3.23}, "agreement": "The 4 methods with dispersion agree on the sign, and span 0.22 eV, or 7% of r²SCAN+rVV10's value. RPBE, without dispersion, has the same sign as r²SCAN+rVV10."}], "states": {"about": "All of these are r²SCAN+rVV10's, unless a key names another method. An atom's number is its place in the cell, and a bonded neighbour is any atom within about 1.3 times the sum of the covalent radii. A slab's gap and edges are those of the whole thin slab at its k-points, surface states and underside included, so they aren't the material's own. The dipole is the whole cell's, and is positive where its positive end is on top. Numbers differ from state to state. Positions are those of the reacting atom, its ligands and their bonded neighbours, or of the atoms around a vacancy, with the vacuum along +z.", "each": [{"state": "the starting surface", "formula": "Al₃₆H₆O₅₇", "bonded_neighbours_Å": {"Al88": "O71 1.67, O82 1.67, O61 1.76"}, "bonds_that_tie_it_to_the_surface_Å": {"Al88": [1.67, 1.67, 1.76]}, "bader_charges_e": {"Al88": 2.54}, "gap_eV": {"r²SCAN+rVV10": 4.33, "HSE06-D3(BJ)": 5.39}, "band_edges_from_the_vacuum_eV": {"r²SCAN+rVV10": {"highest_filled": -7.2, "lowest_empty": -2.87}, "HSE06-D3(BJ)": {"highest_filled": -8.03, "lowest_empty": -2.64}}, "dipole_e_Å": -0.65, "positions_Å": "O61 0.70 5.59 14.79; O71 -1.60 6.80 16.09; O82 1.18 8.15 15.52; Al88 -0.02 6.99 15.59"}, {"state": "the surface with 1 acnac on its Al atom and 1 H on its O atoms", "formula": "Al₃₆C₅H₁₅NO₅₈", "other_starts_relaxed_by_dft_lie_higher_by_eV": [0.39, 0.5, 0.53, 0.55, 0.56, 0.71, 0.72], "bonded_neighbours_Å": {"Al88": "O82 1.70, O61 1.77, O71 1.82, N107 1.91", "H100": "O71 0.96"}, "bonds_that_tie_it_to_the_surface_Å": {"Al88": [1.7, 1.77, 1.82]}, "ligands'_bonds_to_metal_atoms_Å": ["acnac: O101–Al75 1.77, N107–Al88 1.91"], "rise_from_its_starting_place_Å": 0.41, "bader_charges_e": {"Al88": 2.57, "O101": -1.41, "N107": -1.49, "sum over the ligands": -0.85}, "gap_eV": {"r²SCAN+rVV10": 3.71, "HSE06-D3(BJ)": 4.56}, "band_edges_from_the_vacuum_eV": {"r²SCAN+rVV10": {"highest_filled": -5.91, "lowest_empty": -2.2}, "HSE06-D3(BJ)": {"highest_filled": -6.4, "lowest_empty": -1.85}}, "dipole_e_Å": 0.17, "positions_Å": "O61 0.64 5.51 14.66; O71 -1.55 6.74 16.11; Al75 -1.08 2.59 15.66; O82 1.23 7.96 15.75; Al88 0.25 6.59 16.01; H100 -1.89 7.64 16.21; O101 -0.29 2.66 17.24; C102 0.88 2.39 17.75; C103 1.25 0.95 17.83; C104 1.75 3.38 18.17; C105 1.63 4.76 17.87; C106 2.87 5.59 18.02; N107 0.54 5.35 17.43; H108 1.35 0.54 16.82; H109 0.44 0.38 18.31; H110 2.18 0.78 18.36; H111 2.70 3.05 18.57; H112 3.66 5.17 17.40; H113 3.21 5.55 19.06; H114 2.70 6.63 17.74; H115 -0.23 4.68 17.39"}, {"state": "Hacnac", "formula": "C₅H₉NO", "bonded_neighbours_Å": {"H1": "N8 1.02"}, "bader_charges_e": {"H1": 0.51, "O2": -1.21, "N8": -1.28}}]}, "run_times": ["r²SCAN+rVV10 relaxation in our DFT code, with the learned potential PET-MAD choosing the steps, 9 runs (99 to 115 atoms): 53 to 99 s each on 16 vCPUs (AMD EPYC, AMD EPYC 9755, Intel Xeon).", "r²SCAN+rVV10 single point in our DFT code, with a search for lower electronic states, 9 runs (99 to 115 atoms): 57 to 119 s each on 16 vCPUs (AMD EPYC, AMD EPYC 9755, Intel Xeon).", "search for low forms with the learned potential PET-MAD and D3(BJ), 4 runs (101 to 115 atoms): 1,758 to 3,285 s each on 16 vCPUs (AMD EPYC, Intel Xeon).", "search for low forms with the learned potential PET-MAD and D3(BJ), 2 runs (99 atoms): 2,168 to 2,262 s each on 32 vCPUs (AMD EPYC).", "rev-vdW-DF2 single point in our DFT code, with a search for lower electronic states, 2 runs (99 to 115 atoms): 41 to 84 s each on 16 vCPUs (AMD EPYC, AMD EPYC 9755).", "RPBE single point in our DFT code, with a search for lower electronic states, 2 runs (99 to 115 atoms): 36 to 44 s each on 16 vCPUs (AMD EPYC, AMD EPYC 9755).", "HSE06-D3(BJ) single point in our DFT code, with a search for lower electronic states (99 atoms): 18 s on one H200.", "ωB97M-V single point in our DFT code, with a search for lower electronic states (99 atoms): 24 s on one H200.", "HSE06-D3(BJ) single point in our DFT code, with a search for lower electronic states (115 atoms): 14 s on one H100.", "ωB97M-V single point in our DFT code, with a search for lower electronic states (115 atoms): 24 s on one H100.", "search for a molecule's low forms with the learned potential OrbMol-v2 (16 atoms): 68 s on 8 vCPUs (Intel Xeon).", "r²SCAN+rVV10 relaxation of a molecule in our DFT code, with the learned potential OrbMol-v2 choosing the steps (16 atoms): 30 s on 16 vCPUs (AMD EPYC).", "r²SCAN+rVV10 single point of a molecule in our DFT code, with a search for lower electronic states (16 atoms): 53 s on 8 vCPUs (AMD EPYC).", "rev-vdW-DF2 single point of a molecule in our DFT code, with a search for lower electronic states (16 atoms): 33 s on 8 vCPUs (AMD EPYC).", "RPBE single point of a molecule in our DFT code, with a search for lower electronic states (16 atoms): 18 s on 8 vCPUs (AMD EPYC).", "HSE06-D3(BJ) single point of a molecule in our DFT code, with a search for lower electronic states (16 atoms): 19 s on one H200.", "ωB97M-V single point of a molecule in our DFT code, with a search for lower electronic states (16 atoms): 20 s on one H200."]}